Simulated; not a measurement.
{"formula": "Ti5Rh4Pt", "space_group": "P4/mmm", "property": "Bader charges", "method": {"name": "r²SCAN, with Bader's analysis of the density", "program": "our DFT code", "known_error": "In our tests on over 100 crystals, our DFT code's and VASP's mean charges of an element differed by 0.01 e in the median, and by about 0.3 e at most, in perchlorates, where our DFT code's match a calculation with all the electrons."}, "notes": ["Sites are numbered by element in the order of the structure's list, and are given only where an element's atoms differ by 0.05 e or more.", "A Bader charge is not an oxidation state: in a salt it's usually smaller, and in an alloy it also counts how the atoms share the space.", "Our own script averages the atoms' charges, and gives any maximum of the density on a bond between two like atoms of a non-metal or metalloid to those atoms.", "Electrons between the atoms, as in an electride, count as an atom's unless the density has a maximum there.", "The values leave out spin–orbit coupling.", "The remaining notes are on the crystal's structure and ground state.", "r²SCAN can give a metal moments that are too large, or that the real one lacks, and can choose the wrong order."], "caution": "The crystal's structure or ground state is in some doubt; see the notes after the results.", "structure": {"cell": {"a": 2.919, "c": 17.508}, "sites": [["Ti", "1a", 0, 0, 0], ["Ti", "2g", 0, 0, 0.1966], ["Ti", "2g", 0, 0, 0.3928], ["Rh", "2h", 0.5, 0.5, 0.1035], ["Rh", "2h", 0.5, 0.5, 0.2897], ["Pt", "1d", 0.5, 0.5, 0.5]], "relaxed_in": "r²SCAN", "starting_structure": "a calculated one from the Alexandria database"}, "values": {"mean_charges_e": {"Ti": 1.42, "Rh": -1.42, "Pt": -1.42}, "charges_of_unlike_sites_e": {"Ti1": 1.37, "Ti2": 1.46, "Ti3": 1.4}, "mean_basin_volumes_Å3": {"Ti": 9.7, "Rh": 19.7, "Pt": 21.9}}, "ground_state": {"method": "r²SCAN", "program": "our DFT code", "energy_above_hull_meV_per_atom": 30, "magnetic_order": "antiferromagnetic", "kind_of_order_is_decided_in_this_method": false}, "notes_on_the_results": {"notes": ["The remaining notes are on the crystal's structure and ground state.", "The magnetic order is undecided, since the lowest states are too close to rank with confidence."]}, "run_times": {"this_property": ["Our DFT code, r²SCAN single point with Bader charges (20 atoms, 288 k-points, spin-polarised): 47 s on 16 vCPUs (AMD EPYC)."]}}